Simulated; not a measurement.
{"formula": "Nd5Ga3", "space_group": "I4/mcm", "property": "surface energy and work function", "of": {"face": "(0 0 1)", "termination": "half a plane of Ga, with 2 Nd at 1.48 Å beneath it as cut"}, "method": {"name": "r²SCAN on a slab", "program": "our DFT code", "known_error": "In our r²SCAN tests on four faces of Fe and Ni, work functions were 0.25 to 1.0 eV too low, and Fe's mean surface energy matched measurement; other magnets' are untested."}, "notes": ["The slab was started in the crystal's magnetic order, and no other was tried at the face.", "The surface stress is rough: in our test on one face of a metal, it went from 0.8 to 1.9 N/m with the mesh and the thickness.", "The cut leaves half of one plane on each side, and a face that ends in a whole plane can have very different values.", "The cut breaks 19.3 Nd–Nd (3.40 to 4.04 Å) and 16.1 Nd–Ga (3.26 to 3.65 Å) bonds per nm², for the two new faces together.", "The slab is bare and stoichiometric. A learned potential (PET-OMat) chose its cut and starting positions, from which r²SCAN relaxed it, with its middle held. A reconstruction may have been missed, and no other thickness was tried.", "The remaining notes are on the crystal's structure and ground state.", "Nd is calculated as trivalent, with its 4f electrons held in the core, so their moment and levels are left out. Its PAW file is pslibrary's, regenerated with an added f projector that was set by agreement with VASP."], "caution": "Some of these results are doubtful; see the notes after them.", "values": {"surface_energy_J_per_m2": 0.9, "work_function_eV": 3.52, "tensile_surface_stress_averaged_over_directions_N_per_m": 0.2, "outer_atoms_move_out_from_slab_middle_A": {"Ga": -0.68}}, "structure": {"cell": {"a": 7.877, "c": 14.591}, "sites": [["Nd", "4c", 0, 0, 0], ["Nd", "16l", 0.1747, 0.6747, 0.1486], ["Ga", "4a", 0, 0, 0.25], ["Ga", "8h", 0.3839, 0.8839, 0]], "relaxed_in": "r²SCAN", "starting_structure": "a calculated one from the Materials Project", "slab": {"atoms": 32, "thickness_A": 14.6, "surface_cell": {"a": 7.88, "b": 7.88, "gamma": 90.0}}}, "ground_state": {"method": "r²SCAN", "program": "our DFT code", "energy_above_hull_meV_per_atom": 14, "magnetic_order_without_4f_moments": "ferromagnetic", "kind_of_order_is_decided_in_this_method": false}, "notes_on_the_results": {"notes": ["Those differ slightly, which adds to the error of any difference between the runs, and can by itself fail a check.", "Relaxed in a learned potential, the crystal itself gains a little by distorting, which may have lowered this surface energy by up to 0.04 J/m².", "Another cut of this face gives 0.92 J/m², as the mean of its two sides.", "The remaining notes are on the crystal's structure and ground state.", "The crystal lies 14 meV per atom above another structure of this formula, one built by analogy with a form of Pr₅Ga₃, in space group P4/ncc.", "The magnetic order is undecided, since the lowest states are too close to rank with confidence. DFT often gives a metal weak moments, outside its 4f shells, that the real one lacks, so this one's may not be real. In the real crystal, ordered 4f spins can induce such weak moments, and set their order."]}, "run_times": {"this_property": ["The learned potential PET-OMat, first guess at the structure, which DFT may not use (16 atoms): 7 s on 4 vCPUs (AMD EPYC).", "The learned potential PET-OMat, screening and relaxations of candidate slabs, 3 runs (at most 96 atoms): from 85 s (1 face) to 3.6 min (13 faces) on 16 vCPUs, summing to 6.6 min.", "Our DFT code, r²SCAN relaxation in a fixed cell, with its SCF unconverged (32 atoms, 25 k-points, spin-polarised, cell with vacuum): 9.1 min on 16 vCPUs (AMD EPYC).", "Our DFT code, r²SCAN relaxation in a fixed cell (32 atoms, 25 k-points, spin-polarised, cell with vacuum, 5 steps): 53 min on 32 vCPUs (AMD EPYC).", "Our DFT code, r²SCAN single point (32 atoms, 49 k-points, spin-polarised, cell with vacuum): 10 min on 16 vCPUs (AMD EPYC).", "Our DFT code, r²SCAN single point, 10 runs (spin-polarised): from 3.2 min (16 atoms, 441 k-points) to 16 min (64 atoms, 18 k-points, cell with vacuum) on 16 vCPUs (AMD EPYC), summing to 82 min.", "Our DFT code, r²SCAN relaxation in a fixed cell, 6 runs (spin-polarised, cell with vacuum): from 1.8 min (32 atoms, 25 k-points, 6 steps) to 14 min (64 atoms, 12 k-points, 7 steps) on 16 vCPUs (AMD EPYC), summing to 40 min.", "Together these used 68 vCPU-hours.", "These runs were for 6 cuts of its faces together."]}}